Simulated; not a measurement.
{"formula": "Ga2GeO5", "space_group": "Pnnm", "property": "core-level shift in X-ray photoemission", "of": {"line": "Ge 3d", "reference": "germanium, in space group 227"}, "method": {"name": "r²SCAN without spin–orbit coupling, with a core electron taken out of one atom in a supercell of 64 atoms, and the valence electrons relaxed (ΔSCF). Our own script subtracts the reference crystal's result", "program": "VASP 6.6.1, with our DFT code and pydefect 0.10.1 for a charged supercell's images", "known_error": "In our tests on 16 lines of oxides with a gap, 11 shifts were 0.4 to 1.5 eV above the measured ones, by 1.1 on average, and the others, which were Ti's and those of the narrow-gap Bi₂O₂Se, were up to 0.8 below them."}, "notes": ["The hole leaves the supercell charged. The screening part includes a correction of +0.69 eV for its periodic images, with the electrons' permittivity of 3.3 that our DFT code gives in r²SCAN.", "Where Ge is bonded to oxygen or fluorine, as here, its line is less sure than usual. In our tests on oxides, a second code's shifts differed from VASP's by 0.3 to 0.5 eV.", "Counted from the valence band's top, as the known error's measurements of such crystals are too, a shift tells as much of that top as of the atom's charge. Counted from the Fermi level, as most spectra are, the line would lie higher by up to that top's real distance from the conduction band. The top is r²SCAN's, whose error differs between kinds of state, so a small shift between two crystals with unlike tops may be the functional's.", "The reference is counted from its valence band's top, so the shift is higher than it would be from its Fermi level, by up to its gap. The reference's hole is corrected for its periodic images, and that is subtracted with it.", "A positive shift is a higher binding energy than the reference's. The initial-state part is from the level's depth in the ground state, and the screening part is positive where the hole is screened less well than in the reference. Satellites, vibrations and surfaces are left out.", "The level's depth is from the crystal's own cell, and the screening part from two runs of the supercell with the same settings, with the hole and without. There the hole's atom is a species of its own, and the others may have softer PAW files.", "The reference was calculated at its measured structure.", "The remaining notes are on the crystal's structure and ground state.", "The gap in r²SCAN is typically 20 to 30% too narrow, by our tests."], "values": {"binding_energy_from_the_valence_band_top_eV": 28.84, "binding_energy_shift_eV": -0.52, "initial_state_part_eV": -1.79, "screening_part_eV": 1.27, "counted_from": "the valence band's top", "reference_counted_from": "the valence band's top"}, "structure": {"cell": {"a": 8.12, "b": 8.286, "c": 5.842}, "sites": [["Ga", "4e", 0, 0, 0.2437], ["Ga", "4g", 0.1304, 0.3601, 0], ["Ge", "4g", 0.2464, 0.7511, 0], ["O", "4g", 0.0741, 0.1367, 0], ["O", "4g", 0.1003, 0.5983, 0], ["O", "4g", 0.4309, 0.638, 0], ["O", "8h", 0.2289, 0.8732, 0.2439]], "relaxed_in": "r²SCAN", "starting_structure": "a calculated one from the Materials Cloud three-dimensional crystals database, as copied in the data set Massive Atomic Diversity"}, "ground_state": {"method": "r²SCAN", "program": "our DFT code", "energy_above_hull_meV_per_atom": 14, "magnetic_order": "none"}, "run_times": {"this_property": ["Our DFT code, r²SCAN DFPT permittivity and Born charges with their ground state (32 atoms, 24 k-points, 96-point k-mesh for the field's response in a reduced basis): 7.3 min on 16 vCPUs (Intel Xeon).", "Our DFT code, r²SCAN DFPT permittivity and Born charges with their ground state (2 atoms, 9×9×9 k-mesh, 12×12×12 non-uniform k-mesh for the field's response in a reduced basis): 34 s on 4 vCPUs (Intel Xeon).", "pydefect, image-charge correction, 2 runs: 1 to 2 s each on 4 vCPUs.", "Its runs, timed or not, include those on its reference."]}}